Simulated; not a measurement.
{"formula": "Zr2NiSb", "space_group": "P2_1/m", "property": "orbital make-up of the electronic states", "method": {"name": "r²SCAN, with Löwdin's projections of the states", "program": "our DFT code", "known_error": "In our tests on 61 crystals, our DFT code and VASP agreed within 0.05 eV on a centre and 1 point on a share nine times in ten, but another choice of orbitals often changes a share by 10 to 60% of itself, and typically moves a centre by 0.1 eV, or by 0.3 for an early metal's d and 0.7 for a metal's p."}, "notes": ["Our DFT code projects the states on free atoms' orbitals, made orthogonal by Löwdin's method, and our own script averages over energy, so counts and shares are approximate.", "A shell's centre is the mean energy of the middle 80% of its filled states, over all its element's atoms, and its marks are the means around their 10% and 90% points. Its count includes its share of the bonds, so a formally empty shell has one too.", "Energies are from the Fermi level, and states are counted down to −12 eV, or −17 for Zr 4d, Sb 5s and Sb 5p. A shell may have gaps between its marks, so its centre is a mean and needn't be a level. Weight in a distant band can pull a mark far out, and the centre too.", "Densities of states are of both spins, and are converged to about 5%, except beside narrow peaks and in dips. Those at the Fermi level are averaged over about 0.1 eV, so beside a steep edge they take in its tail.", "The rest of the states lies in shells that aren't named, such as most elements' outer s, or in no orbital, as between the atoms. Most metals' empty p shells aren't projected on, so their neighbours' counts and shares take in part of that weight.", "These states are calculated without spin–orbit coupling, which would split Sb 5p."], "caution": "The crystal's structure or ground state is in some doubt; see the notes after the results.", "structure": {"cell": {"a": 5.61, "b": 3.821, "c": 7.839, "beta": 109.41}, "sites": [["Zr", "2e", 0.1863, 0.25, 0.4091], ["Zr", "2e", 0.7505, 0.25, 0.9431], ["Ni", "2e", 0.125, 0.25, 0.7966], ["Sb", "2e", 0.6264, 0.25, 0.2883]], "relaxed_in": "r²SCAN", "starting_structure": "a calculated one from the Alexandria database"}, "values": {"filled_shells": {"Zr 4d": {"electrons_per_atom": 3.1, "centre_eV": -1.98, "lower_mark_eV": -5.0, "upper_mark_eV": -0.3}, "Ni 3d": {"electrons_per_atom": 8.8, "centre_eV": -2.25, "lower_mark_eV": -3.3, "upper_mark_eV": -1.2}, "Sb 5s": {"electrons_per_atom": 1.5, "centre_eV": -10.43, "lower_mark_eV": -11.0, "upper_mark_eV": -6.9}, "Sb 5p": {"electrons_per_atom": 3.7, "centre_eV": -3.73, "lower_mark_eV": -5.5, "upper_mark_eV": -1.3}}, "states_at_the_fermi_level_per_eV_per_atom": 0.73, "mean_states_per_eV_per_atom_in_ranges_from_the_fermi_level": {"−1.5 to 0 eV": 0.78, "−0.3 to 0 eV": 0.75, "0 to 0.3 eV": 0.77, "0 to 1.5 eV": 0.61}, "shares_at_the_fermi_level_percent": {"Zr 4d": 66, "Ni 3d": 21, "Sb 5p": 4, "the rest": 9}, "states_at_the_fermi_level_per_eV_per_atom_of_its_element": {"Zr 4d": 0.97, "Ni 3d": 0.61, "Sb 5s": 0.009, "Sb 5p": 0.11}}, "ground_state": {"method": "r²SCAN", "program": "our DFT code", "energy_above_hull_meV_per_atom": 48, "magnetic_order": "antiferromagnetic", "kind_of_order_is_decided_in_this_method": false}, "notes_on_the_results": {"notes": ["Within 1.5 eV of the Fermi level the density of states, per eV and atom and averaged over about 0.1 eV, is highest (1.14) at the lower end of that range. Within 1.5 eV of the Fermi level it is lowest (0.44) at +1.20 eV.", "The remaining notes are on the crystal's structure and ground state.", "The magnetic order is undecided, since the lowest states are too close to rank with confidence. DFT often gives a metal weak moments that the real one lacks, so this one's may not be real."]}, "run_times": {"this_property": ["Our DFT code, r²SCAN single point with density of states (16 atoms, 189 k-points, 1,020-point k-mesh for the density of states, spin-polarised): 3.5 min on 16 vCPUs (AMD EPYC)."]}}